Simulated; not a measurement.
{"formula": "K2NaInF6", "space_group": "Fm-3m", "property": "point defect", "of": {"defect": "F vacancy"}, "method": {"name": "r²SCAN supercell at one k-point, searched from several starting structures in PBEsol, corrected for its size, and set against HSE06's band edges", "program": "VASP 6.6.1, with our DFT code for the band edges and the permittivity, and pydefect 0.10.1 for the correction", "known_error": "Seven anion vacancies' levels were 0.6 eV from measured ones on average; formation energies were 0.5 eV off for Schottky and Frenkel pairs, nearly all in halides, and a like calculation of neutral oxygen vacancies was 0.8 eV off."}, "notes": ["Charges from +1 to −1 were calculated, in a supercell of 60 atoms whose images lie 10.5 Å apart. There, at one mean-value k-point, away from Γ, VASP relaxed seven defect structures with PBEsol, and then, with r²SCAN, the best at each charge that the defect held. A relaxation stops, often at its first step in the second functional, once it is predicted to gain under 4 meV more in the first or 8 meV in the second, and that gain is counted. One that runs out of steps may have up to 50 meV left. The size correction (after Kumagai and Oba) uses a static permittivity of 14.1.", "The remaining notes are on the crystal's structure and ground state.", "A real form can lie above another if it is made at high pressure or temperature. DFT can also misrank two forms, as r²SCAN puts rutile above anatase, and hcp Co above bcc.", "The gap of a halide in r²SCAN is typically 25 to 35% too narrow, by our tests."], "caution": "Some of these results are doubtful; see the notes after them.", "structure": {"cell": {"a": 8.539}, "sites": [["K", "8c", 0.25, 0.25, 0.25], ["Na", "4a", 0, 0, 0], ["In", "4b", 0.5, 0.5, 0.5], ["F", "24e", 0.258, 0, 0]], "relaxed_in": "r²SCAN", "starting_structure": "a calculated one from the Materials Project"}, "values": {"stable_charges": null, "transition_levels": null, "formation_energy_with_fermi_level_at_valence_band_top_eV": null, "formation_energy_with_fermi_level_in_mid_gap_eV": null}, "ground_state": {"method": "r²SCAN", "program": "our DFT code", "energy_above_hull_meV_per_atom": 10, "magnetic_order": "none"}, "notes_on_the_results": {"notes": ["The band edges are HSE06's, by our DFT code, 7.7 eV apart. Aligned by the mean electrostatic potential, HSE06's valence-band top lies 1.01 eV below r²SCAN's, and its conduction-band bottom 0.28 eV above r²SCAN's, whose gap is 6.44 eV with the supercell's settings. Unless it is said below, a deep level stays put while those edges move, so its depth changes by that edge's shift.", "The defect's levels aren't settled, since at a charge of 0 and −1 the whole cell rearranged. Started from the same rearrangement, the perfect supercell falls by 0.43 eV in PBEsol, so at the search's rough settings the crystal itself isn't stable.", "The study goes on without counting those runs of the defect, so none of the numbers below is settled. That leaves no calculated state at a charge of 0, though one there may be stable. It may lie far lower, so any formation energy below may be far too high, and any charge beyond those that were calculated is a guess. Started from the distortion around one of the defect's states, the perfect supercell falls by 0.43 eV in PBEsol, and each state's energy may hold a gain of that kind. As the Fermi level rises through the gap, the defect's charge goes from +1 to −1. (+1/−1) isn't settled: at a charge of 0, a state that holds its electron may be missing. Whatever that state's energy, the charges +1 and −1 cross 5.91 eV above the valence-band top and 1.81 eV below the conduction-band bottom, so the donor level is at least that deep. The charge of −1 may not be stable at all, since the state at a charge of 0 may lie lower.", "At a charge of +1, its nearest In (at first 2.07 Å away) moves about 0.05 Å inwards, and its nearest Na (at first 2.20 Å away) moves by under 0.05 Å on average. At a charge of −1, its nearest In (at first 2.07 Å away) moves about 0.6 Å inwards, and its nearest Na (at first 2.20 Å away) moves about 0.05 Å inwards.", "Formation energy, not settled: −0.57 eV with the Fermi level in mid-gap (−4.43 eV at the valence-band top and −0.34 eV at the conduction-band bottom), under the conditions of growth that favour the defect most, with a chemical potential, counted from the element at 0 K, of −4.09 eV for F, in equilibrium with elemental In, solid K₃InF₆ from OQMD and solid NaF from the Materials Project. Under the conditions that favour it least, it costs 3.00 eV more. Where the energy is below zero, the defect would form until it had moved the Fermi level.", "At a charge of 0 and −1 at least one starting structure didn't settle, or rearranged the whole cell, and is left out. Not every starting structure settled in the search for a distortion that traps an electron at a charge of +1, so a lower state at a charge of 0 may have been missed.", "These further numbers aren't settled. States at a charge of 0 and −1 aren't counted, since the whole cell rearranged. If they are counted, then by r²SCAN's own states, at +1, 0 and −1, (+1/0) lies 2.14 eV below the conduction-band bottom, and (0/−1) lies 1.69 eV below the conduction-band bottom. A rearranged cell's energy may include the 0.43 eV that the perfect supercell gains too.", "The remaining notes are on the crystal's structure and ground state.", "The crystal lies 10 meV per atom above another structure of this formula, one from OQMD in space group P2_1/c."]}, "run_times": {"this_property": ["Our DFT code, r²SCAN single point (10 atoms, 4×4×4 k-mesh): 6 s on 4 vCPUs (AMD EPYC).", "Our DFT code, HSE06 single point with band energies (10 atoms, 3×3×3 k-mesh, bands at 1 k-point): 11 s on 16 vCPUs (AMD EPYC).", "Our DFT code, r²SCAN single point with band energies (10 atoms, 5×5×5 k-mesh, bands at 4 k-points): 5 s on 4 vCPUs (AMD EPYC).", "Our DFT code, r²SCAN DFPT Γ-point phonons, permittivity and Born charges with their ground state (10 atoms, 4×4×4 k-mesh, further k-points of its own for the field's response): 36 s on 4 vCPUs (Intel Xeon 6975P-C).", "pydefect, finite-size charge corrections, 9 runs: 2 to 3 s each on 4 vCPUs (AMD EPYC), summing to 25 s.", "Its runs, timed or not, include those on the perfect crystal, and any on an element, but not those behind its hull of competing phases."]}}